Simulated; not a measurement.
{"formula": "Pr2Ir3Ge5", "space_group": "Ibam", "property": "plasma frequency and Fermi velocity", "method": {"name": "r²SCAN", "program": "Our DFT code and BoltzTraP2 26.3.1", "known_error": "In our tests on 28 metals, its plasma frequencies missed the measured ones by 13% in the median and were mostly too high, most of all in the magnets Fe and FeSn, at 1.7 and 2.6 times the measured."}, "notes": ["BoltzTraP2 interpolated the bands from 1718 irreducible k-points. The sums over the Fermi surface are at 300 K, without spin–orbit coupling. The plasma frequency is Drude's, unscreened. All electrons are taken to have one mean free path λ, which isn't calculated. Correlations that make electrons heavier are left out.", "The remaining notes are on the crystal's structure and ground state.", "Pr is calculated as trivalent, with its 4f electrons held in the core, so their moment and levels are left out. Its PAW file is pslibrary's, regenerated with an added f projector that was set by agreement with VASP.", "The ground state's values with spin–orbit coupling are our DFT code's without it, plus the changes that VASP finds in r²SCAN, since our DFT code can't add it with our PAW files that hold 4f electrons in the core."], "structure": {"cell": {"a": 10.222, "b": 11.949, "c": 6.114}, "sites": [["Pr", "8j", 0.2296, 0.3682, 0], ["Ir", "4a", 0, 0, 0.25], ["Ir", "8j", 0.1102, 0.6405, 0], ["Ge", "4b", 0.5, 0, 0.25], ["Ge", "8g", 0, 0.2267, 0.25], ["Ge", "8j", 0.158, 0.1011, 0]], "relaxed_in": "r²SCAN", "starting_structure": "a calculated one from the Materials Project"}, "values": {"plasma_frequency_eV": 2.47, "rms_fermi_velocity_1e5_m_per_s": 3.67, "resistivity_times_mean_free_path_1e-16_ohm_m2": 32.8, "lowest_plasma_frequency_eV": 2.31, "highest_plasma_frequency_eV": 2.61, "resistivity_times_mean_free_path_along_best_axis_1e-16_ohm_m2": 30.6, "resistivity_times_mean_free_path_along_worst_axis_1e-16_ohm_m2": 34.2}, "ground_state": {"method": "r²SCAN", "program": "our DFT code", "energy_above_hull_meV_per_atom": 0, "magnetic_order_without_4f_moments": "none"}, "notes_on_the_results": {"notes": ["The plasma frequency is 2.61 eV along c, 2.47 along a and 2.31 along b, with a root mean square of 2.47. On their own k-mesh, these sums have 0.32 states per eV and atom at the Fermi level.", "The resistivity times λ is 30.6 × 10⁻¹⁶ Ω m² along c, 34.0 along a and 34.2 along b, with a harmonic mean of 32.8."]}, "run_times": {"this_property": ["Our DFT code, r²SCAN single point with band energies, 10 runs (20 atoms, 144 k-points): from 25 s (bands at 51 k-points) to 2.3 min (bands at 859 k-points) on 16 vCPUs, summing to 13 min.", "BoltzTraP2, band interpolation and Boltzmann transport, 5 runs (20 atoms, 6 bands): from 3 s (51 irreducible k-points) to 22 s (1,718 irreducible k-points) on 4 vCPUs (AMD EPYC), summing to 37 s.", "Together these used 3.5 vCPU-hours."]}}